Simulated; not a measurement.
{"material": "amorphous SiO₂/largely crystalline HfO₂ with an oxide layer of 75% Al and 25% W", "family": "dipole layers between amorphous silica and largely crystalline hafnia", "design": {"dopant": "W", "codopant": "Al", "share": 75}, "added_cations_1e14_per_cm2": {"Al": 5.44, "W": 1.81}, "method": "Learned potentials made this structure. NEP89 quenched the two films, and PET-MAD relaxed them, and then, with every mass set to 25 u, melted the middle of the stack at 5000 K, held it at 3200 K for 4.5 ps, cooled it to 1400 K in 9 ps and then to 100 K, and relaxed it. r²SCAN at 500 eV (PAW, Γ point, dipole correction) then relaxed it for up to 12 steps, towards 0.12 eV/Å. Atoms tagged 0 stayed where the potentials put them, and those tagged 2 moved as one body. The undoped stacks' and crystalline oxides' values were calculated beforehand in the DFT code, with the same PAW files. A threshold shift is the vacuum step of a blank, which is the same stack with a layer of HfO₂, less this stack's.", "check_against_measurements": "This method missed its check: for six elements, differences between mean shifts were 0.32 V off, where 0.25 was allowed and predicting no change gives 0.44. That supports a large change's direction, and not its size. The other quantities are unchecked. Measured with Al alone, in other stacks: +40 mV for each 10¹⁴/cm² (Suarez-Segovia et al., IEEE Electron Device Letters), and +0.12 V for 0.56 nm of its oxide (Zheng et al., IEEE Transactions on Electron Devices, 2022). No measured shift was compared for W.", "limits": "There is no silicon channel, gate metal or fixed charge, and the layer was put at the interface by hand. The potentials have no explicit long-range electrostatics. PET-MAD's energies favour large dipoles more than r²SCAN's do, so it probably exaggerates differences between layers. The slab's free faces can set its gap. The melt's height is fixed by an assumed volume for each oxide, which the added thickness mostly repeats.", "note": "This is one small glass. Its step scatters from glass to glass by 0.6 to 1.2 V, depending on the layer, so only the mean of many is a prediction. A state's shares are as the DFT code divides it among the atoms, and another division would give other shares.", "zero_of_the_shifts": "The blank only adds HfO₂ to HfO₂, which should shift nothing, yet its vacuum step lies 0.26 ± 0.05 V from that of the stack with no layer, for an unknown cause. So the zero of these shifts is unsure by about that much, and those from the blank were mostly more negative than the measured ones.", "threshold_shift_of_all_cells_V": {"mean": 0.065, "standard_error": 0.077, "cells": 125, "mean_from_the_stack_with_no_layer": 0.329}, "r2SCAN": {"vacuum_step_hafnia_less_silica_eV": -0.765, "slab_gap_eV": 2.929, "highest_filled_state_shares": {"O": 0.95, "Si": 0.0, "Hf": 0.04, "Al": 0.01, "W": 0.0}, "lowest_empty_state_shares": {"O": 0.42, "Si": 0.0, "Hf": 0.03, "Al": 0.01, "W": 0.54}, "threshold_shift_V": -0.251, "largest_force_left_eV_per_angstrom": 0.1, "dopants": {"Al": {"effective_coordination_number": 4.0, "oxygen_bond_angstrom": 1.768, "share_of_its_oxygens_on_Si": 0.38, "share_of_its_oxygens_on_Hf": 0.5}, "W": {"effective_coordination_number": 4.33, "oxygen_bond_angstrom": 1.821, "share_of_its_oxygens_on_Si": 0.0, "share_of_its_oxygens_on_Hf": 0.56}}, "Si_O_Si_bridges": 44, "oxygens_on_one_Si": 8, "O_O_bonds": 0}, "structure_from_the_learned_potentials": {"cell_angstrom": [10.5, 10.5, 29.0], "elements": "O Si O O O Si Si Si Si O O Si O O O O Si O O O O O O Si O Si O O O O O Si O O O O Si O O Si O O Si O Si Si O O O Si Si Si Si O Si Si O Si O O O Si Si O O O O O O O O O O Hf O O O Hf Hf Hf O O O Hf O O O O Hf Hf Hf Hf O Hf Hf O O O O O Hf Hf O O O Hf Hf Hf O O O O O O O Hf O O O O O O O Hf O O Hf Hf Hf O O Hf O O O O Hf O O O O O O Hf O O O Al W Al O O W O O O O Al O O O Al O O O Al Al", "tags": "10011101111111000001100011010111011110101011100001010001110100000111000122221112212121111111212211222121222122221112111221121212211122112211221211111111111111111111111", "positions_angstrom": [[5.143, 9.402, 12.285], [4.524, 10.298, 5.832], [1.972, 4.996, 6.378], [3.148, 10.395, 9.771], [1.758, 4.178, 10.796], [2.713, 1.162, 10.657], [3.104, 3.962, 6.948], [7.956, 6.742, 11.175], [6.151, 9.384, 11.021], [0.827, 8.379, 10.372], [7.291, 8.233, 11.066], [0.963, 8.613, 11.968], [1.729, 2.937, 13.325], [7.486, 2.914, 10.359], [4.598, 0.019, 7.47], [3.506, 0.895, 5.169], [0.924, 6.164, 6.843], [7.426, 4.479, 6.225], [9.435, 8.549, 8.542], [9.965, 6.267, 15.101], [6.797, 0.382, 11.006], [1.912, 10.171, 6.774], [0.801, 6.593, 8.412], [9.848, 1.529, 6.176], [0.302, 7.607, 12.959], [5.84, 3.378, 13.796], [3.828, 8.836, 5.608], [9.0, 1.438, 12.055], [4.62, 3.964, 6.281], [0.072, 4.811, 12.691], [4.286, 4.744, 10.768], [10.368, 7.512, 9.382], [3.237, 8.404, 8.127], [3.257, 1.113, 12.151], [5.371, 4.75, 13.086], [2.775, 5.244, 12.937], [3.963, 8.401, 12.788], [7.57, 10.186, 7.425], [4.441, 2.728, 14.482], [2.565, 8.672, 6.652], [10.429, 10.015, 12.168], [9.697, 3.078, 6.583], [7.355, 1.798, 11.51], [4.419, 7.03, 12.036], [4.218, 5.452, 12.215], [2.15, 1.126, 6.052], [9.974, 0.565, 7.489], [9.91, 5.659, 6.459], [6.497, 2.114, 6.812], [3.132, 4.002, 9.926], [7.138, 0.727, 6.242], [10.107, 0.664, 10.982], [8.919, 4.444, 6.931], [8.658, 4.427, 8.55], [4.135, 9.626, 8.755], [7.324, 4.301, 9.486], [5.411, 9.139, 9.598], [1.53, 4.264, 12.445], [6.092, 4.233, 8.427], [2.5, 8.921, 12.263], [2.488, 2.455, 6.948], [8.942, 10.105, 8.308], [6.124, 3.7, 6.884], [1.508, 7.546, 6.169], [8.492, 1.073, 5.397], [7.086, 5.569, 10.452], [9.112, 0.246, 9.807], [9.361, 6.703, 10.332], [3.309, 4.565, 8.413], [6.03, 0.002, 5.296], [0.724, 1.404, 5.319], [3.342, 2.405, 9.839], [3.632, 2.8, 22.013], [5.382, 3.917, 22.294], [0.135, 5.327, 21.813], [5.375, 5.288, 23.763], [2.049, 4.401, 20.293], [2.805, 3.08, 18.967], [7.249, 6.007, 19.652], [7.134, 1.334, 23.404], [7.132, 0.077, 21.822], [4.601, 1.515, 18.692], [1.881, 0.038, 23.776], [3.458, 4.72, 16.196], [7.129, 8.051, 22.005], [8.883, 9.367, 20.13], [9.176, 6.736, 19.852], [2.262, 6.163, 15.785], [0.148, 8.339, 19.528], [3.395, 10.492, 19.602], [0.217, 5.242, 19.638], [9.398, 2.677, 18.42], [3.62, 5.328, 21.813], [6.98, 4.459, 16.667], [8.885, 3.916, 22.297], [8.878, 5.29, 23.764], [10.405, 1.197, 17.639], [4.724, 3.764, 19.981], [8.887, 0.038, 23.774], [5.382, 0.038, 23.777], [5.379, 9.168, 22.304], [3.544, 6.022, 19.873], [3.629, 0.076, 21.82], [9.035, 8.556, 15.985], [0.134, 2.801, 22.015], [3.625, 6.579, 23.398], [1.882, 3.918, 22.301], [7.191, 10.327, 19.631], [0.134, 0.078, 21.816], [0.128, 8.052, 22.008], [5.386, 2.481, 23.824], [1.874, 7.731, 23.828], [5.399, 6.702, 19.896], [5.355, 9.66, 20.08], [1.857, 9.29, 20.169], [3.633, 1.331, 23.404], [6.427, 8.145, 15.506], [2.221, 1.522, 19.913], [2.938, 0.049, 17.555], [1.885, 2.48, 23.831], [5.38, 7.728, 23.826], [0.34, 9.084, 17.741], [7.4, 1.728, 19.139], [7.127, 6.581, 23.393], [10.488, 6.539, 17.763], [7.125, 5.327, 21.809], [4.222, 1.38, 16.537], [8.88, 9.169, 22.3], [0.134, 1.329, 23.404], [6.968, 4.27, 18.809], [8.764, 3.667, 16.923], [1.104, 0.156, 16.481], [7.136, 2.802, 22.01], [8.875, 7.73, 23.825], [1.615, 6.827, 19.783], [7.028, 6.477, 17.602], [1.878, 9.169, 22.301], [3.627, 8.051, 22.014], [1.41, 8.583, 15.637], [0.108, 0.58, 14.836], [1.879, 5.289, 23.775], [8.883, 2.481, 23.831], [9.159, 3.983, 20.131], [0.128, 6.582, 23.398], [6.997, 3.705, 14.822], [2.85, 2.882, 16.893], [2.792, 0.822, 15.159], [2.976, 1.812, 13.712], [7.237, 9.665, 15.828], [9.516, 0.359, 13.595], [8.016, 10.303, 14.279], [1.027, 1.258, 10.592], [10.463, 7.529, 16.271], [3.405, 5.099, 18.12], [7.441, 9.794, 17.634], [4.111, 7.853, 17.133], [8.234, 6.421, 12.707], [5.883, 2.839, 18.907], [5.582, 3.05, 17.083], [0.676, 3.685, 18.429], [5.236, 5.574, 15.935], [5.611, 7.112, 16.747], [3.906, 8.231, 14.359], [6.466, 2.311, 12.725], [5.838, 0.296, 15.81], [9.833, 6.205, 13.319], [3.026, 7.775, 15.76]]}, "structure_after_r2SCAN": {"cell_angstrom": [10.5, 10.5, 29.0], "elements": "O Si O O O Si Si Si Si O O Si O O O O Si O O O O O O Si O Si O O O O O Si O O O O Si O O Si O O Si O Si Si O O O Si Si Si Si O Si Si O Si O O O Si Si O O O O O O O O O O Hf O O O Hf Hf Hf O O O Hf O O O O Hf Hf Hf Hf O Hf Hf O O O O O Hf Hf O O O Hf Hf Hf O O O O O O O Hf O O O O O O O Hf O O Hf Hf Hf O O Hf O O O O Hf O O O O O O Hf O O O Al W Al O O W O O O O Al O O O Al O O O Al Al", "tags": "10011101111111000001100011010111011110101011100001010001110100000111000122221112212121111111212211222121222122221112111221121212211122112211221211111111111111111111111", "positions_angstrom": [[5.196, 9.418, 12.246], [4.524, 10.298, 5.832], [1.972, 4.996, 6.378], [3.142, 10.396, 9.752], [1.822, 4.182, 10.794], [2.745, 1.18, 10.63], [3.104, 3.962, 6.948], [7.988, 6.75, 11.159], [6.196, 9.393, 10.986], [0.847, 8.411, 10.337], [7.338, 8.246, 11.022], [1.015, 8.649, 11.928], [1.799, 2.962, 13.311], [7.512, 2.913, 10.328], [4.598, 0.019, 7.47], [3.506, 0.895, 5.169], [0.924, 6.164, 6.843], [7.426, 4.479, 6.225], [9.435, 8.549, 8.542], [10.014, 6.323, 15.049], [6.851, 0.386, 10.962], [1.912, 10.171, 6.774], [0.801, 6.593, 8.412], [9.848, 1.529, 6.176], [0.329, 7.652, 12.908], [5.918, 3.411, 13.741], [3.828, 8.836, 5.608], [9.056, 1.466, 12.018], [4.62, 3.964, 6.281], [0.156, 4.861, 12.672], [4.35, 4.724, 10.741], [10.381, 7.525, 9.378], [3.237, 8.404, 8.127], [3.289, 1.126, 12.119], [5.477, 4.789, 13.019], [2.871, 5.252, 12.917], [4.024, 8.404, 12.729], [7.57, 10.186, 7.425], [4.512, 2.791, 14.418], [2.565, 8.672, 6.652], [10.522, 10.069, 12.142], [9.697, 3.078, 6.583], [7.402, 1.798, 11.48], [4.473, 7.044, 11.949], [4.3, 5.467, 12.169], [2.15, 1.126, 6.052], [9.974, 0.565, 7.489], [9.91, 5.659, 6.459], [6.497, 2.114, 6.812], [3.18, 3.996, 9.918], [7.138, 0.727, 6.242], [10.159, 0.692, 10.949], [8.919, 4.444, 6.931], [8.658, 4.427, 8.55], [4.135, 9.626, 8.755], [7.328, 4.305, 9.481], [5.427, 9.147, 9.578], [1.606, 4.29, 12.439], [6.092, 4.233, 8.427], [2.562, 8.92, 12.203], [2.488, 2.455, 6.948], [8.942, 10.105, 8.308], [6.124, 3.7, 6.884], [1.508, 7.546, 6.169], [8.492, 1.073, 5.397], [7.107, 5.58, 10.439], [9.155, 0.248, 9.798], [9.397, 6.699, 10.329], [3.309, 4.565, 8.413], [6.03, 0.002, 5.296], [0.724, 1.404, 5.319], [3.405, 2.404, 9.81], [3.762, 2.968, 21.934], [5.512, 4.085, 22.216], [0.265, 5.495, 21.734], [5.505, 5.456, 23.685], [2.169, 4.52, 20.21], [2.856, 3.184, 18.861], [7.393, 6.096, 19.55], [7.265, 1.502, 23.325], [7.263, 0.245, 21.743], [4.68, 1.642, 18.62], [2.011, 0.205, 23.697], [3.545, 4.767, 16.081], [7.259, 8.219, 21.926], [9.02, 9.519, 20.06], [9.307, 6.868, 19.769], [2.338, 6.216, 15.699], [0.277, 8.474, 19.494], [3.515, 10.627, 19.554], [0.344, 5.374, 19.558], [9.499, 2.778, 18.354], [3.75, 5.496, 21.734], [7.087, 4.521, 16.581], [9.016, 4.083, 22.219], [9.009, 5.458, 23.686], [10.503, 1.269, 17.61], [4.802, 3.924, 19.865], [9.017, 0.206, 23.695], [5.512, 0.206, 23.699], [5.51, 9.336, 22.226], [3.69, 6.089, 19.749], [3.759, 0.244, 21.742], [9.14, 8.632, 15.925], [0.264, 2.968, 21.936], [3.756, 6.747, 23.319], [2.013, 4.086, 22.222], [7.314, 10.454, 19.566], [0.264, 0.246, 21.738], [0.258, 8.22, 21.929], [5.516, 2.648, 23.745], [2.005, 7.899, 23.749], [5.542, 6.781, 19.786], [5.481, 9.796, 20.01], [1.981, 9.422, 20.096], [3.764, 1.499, 23.325], [6.52, 8.217, 15.43], [2.327, 1.644, 19.862], [3.035, 0.125, 17.513], [2.015, 2.648, 23.752], [5.51, 7.896, 23.747], [0.447, 9.135, 17.671], [7.484, 1.842, 19.063], [7.257, 6.749, 23.315], [10.596, 6.575, 17.668], [7.255, 5.494, 21.73], [4.325, 1.444, 16.483], [9.01, 9.336, 22.222], [0.264, 1.497, 23.326], [7.07, 4.358, 18.715], [8.86, 3.696, 16.826], [1.206, 0.22, 16.452], [7.266, 2.969, 21.932], [9.006, 7.898, 23.746], [1.756, 6.939, 19.682], [7.15, 6.544, 17.491], [2.008, 9.336, 22.222], [3.758, 8.219, 21.935], [1.512, 8.644, 15.573], [0.228, 0.655, 14.79], [2.009, 5.456, 23.696], [9.014, 2.649, 23.752], [9.253, 4.141, 20.04], [0.258, 6.75, 23.319], [7.088, 3.735, 14.751], [2.923, 2.938, 16.783], [2.918, 0.836, 15.111], [3.051, 1.837, 13.68], [7.341, 9.728, 15.779], [9.624, 0.421, 13.575], [8.121, 10.374, 14.229], [1.064, 1.308, 10.541], [10.567, 7.583, 16.201], [3.485, 5.166, 17.991], [7.539, 9.862, 17.58], [4.212, 7.89, 17.067], [8.273, 6.434, 12.689], [5.959, 2.958, 18.82], [5.673, 3.126, 16.996], [0.77, 3.788, 18.36], [5.326, 5.628, 15.847], [5.714, 7.164, 16.655], [3.984, 8.217, 14.291], [6.507, 2.309, 12.687], [5.947, 0.369, 15.754], [9.882, 6.244, 13.281], [3.11, 7.817, 15.709]]}, "run_times": ["melt and quench of 2 cells with the learned potential PET-MAD, 64 runs (167 atoms): 2,477 to 5,431 s each on 4 vCPUs (AMD EPYC, Intel Xeon).", "r²SCAN relaxation, 128 runs (167 atoms): 90 to 1,024 s each on 16 vCPUs (AMD EPYC, Intel Xeon).", "HSE06 single point, 4 runs (167 atoms): 403 to 511 s each on 16 vCPUs (AMD EPYC)."]}